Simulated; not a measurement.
{"formula": "NaCaCeCl6", "space_group": "P-31c", "property": "orbital make-up of the electronic states", "method": {"name": "r²SCAN+U (U = 1 eV on Ce), with Löwdin's projections of the states", "program": "dft", "known_error": "We haven't tested it with a U on an f shell, and without a U another choice of orbitals often changes a share by 10 to 60% of itself, and typically moves a centre by 0.1 eV, or by 0.3 for an early metal's d and 0.7 for a metal's p."}, "notes": ["The DFT code projects the states on free atoms' orbitals, made orthogonal by Löwdin's method, and our own script averages over energy, so counts and shares are approximate.", "A shell's centre is the mean energy of the middle 80% of its filled states, over all its element's atoms, and its marks are the means around their 10% and 90% points. Its count includes its share of the bonds, so a formally empty shell has one too.", "Energies are from the valence-band top, and states are counted down to −12 eV, or −17 for Ce 5d and Cl 3p. A shell may have gaps between its marks, so its centre is a mean and needn't be a level. Weight in a distant band can pull a mark far out, and the centre too.", "The U lowers the filled states of the shell that it acts on and raises the empty ones, so these figures depend on its size.", "The shares of the highest filled and the lowest empty state are means over any states that are degenerate with them. Those within 0.3 eV can differ, since a flatter band nearby can outweigh that state.", "The rest of the states lies in shells that aren't named, such as most elements' outer s, or in no orbital, as between the atoms. Most metals' empty p shells aren't projected on, so their neighbours' counts and shares take in part of that weight.", "The empty d shell of Ca is projected on for the shares, and not for the counts.", "The d shells of Ca and Ce are wide enough to take in part of the neighbours' states, so their weight in the filled states can be too high.", "These states are calculated without spin–orbit coupling, which would split Ce 4f.", "The remaining notes are on the crystal's structure and ground state.", "In our tests on UO₂, CeO₂ and CeF₃, the gap in r²SCAN+U was about 1 to 3 eV too narrow (against the measured gaps in Chen and Kaltsoyannis, J. Phys. Chem. C 126, 11426, 2022; Lukens et al., Chemical Science, 2023; and Itoh et al., Journal of Luminescence, 2009).", "r²SCAN+U can choose the wrong magnetic order, or give one to a crystal that really has none."], "caution": "The crystal's structure or ground state is in some doubt; see the notes after the results.", "values": {"filled_shells": {"Ce 5d": {"electrons_per_atom": 1.5, "centre_eV": null, "lower_mark_eV": null, "upper_mark_eV": -2.8}, "Ce 4f": {"electrons_per_atom": 1.2, "centre_eV": -0.22, "lower_mark_eV": -2.5, "upper_mark_eV": 0.0}, "Cl 3p": {"electrons_per_atom": 5.6, "centre_eV": -2.99, "lower_mark_eV": -3.8, "upper_mark_eV": -2.2}}, "shares_within_0.3_eV_of_the_valence_band_top_percent": {"Ce 4f": 100}, "shares_within_0.3_eV_of_the_conduction_band_bottom_percent": {"Ce 4f": 96, "Cl 3p": 3, "the rest": 1}, "shares_of_the_highest_filled_state_percent": {"Ce 4f": 100}, "shares_of_the_lowest_empty_state_percent": {"Ce 4f": 96, "Cl 3p": 2, "Ca 3d": 1, "the rest": 1}, "other_spins_edge_below_the_valence_band_top_eV": 1.96, "other_spins_edge_above_the_conduction_band_bottom_eV": 0.81, "top_and_bottom_have_opposite_spins": false}, "structure": {"cell": {"a": 7.085, "c": 12.114}, "sites": [["Na", "2b", 0, 0, 0], ["Ca", "2c", "1/3", "2/3", 0.25], ["Ce", "2d", "2/3", "1/3", 0.25], ["Cl", "12i", 0.0039, 0.3469, 0.1273]], "relaxed_in": "r²SCAN+U (U = 1 eV on Ce)", "starting_structure": "a calculated one from the Alexandria database"}, "ground_state": {"method": "r²SCAN+U", "program": "dft", "energy_above_hull_meV_per_atom": 38, "magnetic_order": "ferromagnetic", "kind_of_order_is_decided_in_this_method": false}, "notes_on_the_results": {"notes": ["Part of Ce 5d lies far down, among the s bands, which pull its lower mark down to −15.2 eV, and can pull its centre too, which comes out at −5.07 eV, so neither is given as a value.", "The remaining notes are on the crystal's structure and ground state.", "The magnetic order is undecided, since the lowest states are too close to rank with confidence. The spins lie 7.1 Å or more apart and hardly couple, so they would be paramagnetic at all but the lowest temperatures.", "The electrons with a U may settle in several states, and this is the lowest that a search found in this cell."]}, "run_times": {"this_property": ["r²SCAN+U single point with density of states, 2 runs (18 atoms, 48 k-points, 405-point k-mesh for the density of states, spin-polarised): 60 s to 3.0 min each on 16 vCPUs (Intel Xeon).", "Of these, the runs added for the analysis of the shells (methods run: r²SCAN+U) used 16 vCPU-minutes.", "Of these, the runs added for the analysis of the band edges (methods run: r²SCAN+U) used 47 vCPU-minutes.", "A calculation may also rest on runs that weren't added for it."]}}